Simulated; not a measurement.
{"formula": "AgCuCdSiTe4", "space_group": "I-4", "property": "electric field gradients and quadrupole couplings", "method": {"name": "r²SCAN+rVV10", "program": "dft", "known_error": "In our tests on 74 crystals, 83 quadrupole couplings of various elements lay typically 10% from the measured ones, and within 25% four times in five, though small ones can be far off."}, "notes": ["The gradients are for atoms at rest. Vzz is the tensor's principal value of largest size. A coupling is the size of eQVzz/h, for the isotope's tabulated quadrupole moment Q (Stone, IAEA, INDC(NDS)-0833, 2021).", "Spin–orbit coupling is left out, which can move the gradients at and beside Te. In our tests it moved some heavy elements' by next to nothing, and Bi's in Bi₂Se₃ by over half.", "The remaining notes are on the crystal's structure and ground state.", "r²SCAN+rVV10 puts Cu's and Ag's filled d levels too high, so such a compound's gap is typically 0.6 to 1.1 eV too narrow, and can close.", "With spin–orbit coupling a gap in r²SCAN+rVV10 is usually too narrow, so it needn't be nearer the real one than the gap without."], "values": {"sites": {"Ag": {"Vzz_1e21_V_per_m2": 0.13, "asymmetry": 0.0}, "Cu": {"Vzz_1e21_V_per_m2": -1.1, "asymmetry": 0.0, "Vzz_axis": "along c", "isotope": "63Cu", "quadrupole_coupling_size_MHz": 5.86, "highest_NQR_line_MHz": 2.93}, "Cd": {"Vzz_1e21_V_per_m2": 5.15, "asymmetry": 0.0}, "Si": {"Vzz_1e21_V_per_m2": 0.04, "asymmetry": 0.0}, "Te": {"Vzz_1e21_V_per_m2": 39.7, "asymmetry": 0.39}}}, "structure": {"cell": {"a": 6.231, "c": 12.028}, "sites": [["Ag", "2a", 0, 0, 0], ["Cu", "2b", 0, 0, 0.5], ["Cd", "2c", 0, 0.5, 0.25], ["Si", "2d", 0, 0.5, 0.75], ["Te", "8g", 0.2151, 0.2581, 0.6214]], "relaxed_in": "r²SCAN+rVV10", "starting_structure": "a calculated one from the Open Quantum Materials Database"}, "ground_state": {"method": "r²SCAN+rVV10", "program": "dft", "energy_above_hull_meV_per_atom": 9, "magnetic_order": "none"}, "notes_on_the_results": {"notes": ["By Löwdin's projections, Cu's d orbitals hold 9.84 electrons, and dxy + dx²−y² − (dxz + dyz)/2 − dz² is −0.01, with z along the axis of Vzz. These counts move charge from anions to cations, so they compare only between sites with like neighbours, and to about 0.03 electron. A positive imbalance makes Vzz more positive, but uneven p orbitals, which aren't counted, often outweigh it."]}, "run_times": {"this_property": ["r²SCAN+rVV10 single point with electric field gradients (8 atoms, 200 k-points): 19 s on 4 vCPUs (AMD EPYC).", "r²SCAN+rVV10 single point (8 atoms, 200 k-points): 22 s on 4 vCPUs (AMD EPYC).", "Together these used 2.7 vCPU-minutes."]}}